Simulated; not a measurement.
{"material": "W(110) on Sr-ended SrSnO₃(010) (orthorhombic perovskite structure)", "family": "metal films on ceramics with which they would react", "design": {"metal": "W(110)", "substrate": "SrSnO3(010):Sr"}, "interface": "W(110) on Sr-ended SrSnO₃(010) (orthorhombic perovskite structure)", "metal_structure": "bcc", "model": "A clean film on a clean face, at 0 K. It is strained to a common cell with at least six of its atoms to a layer, and never to a smaller one or a multiple of that, even where the two lattices match, so it usually meets the face at many different sites. The work of adhesion is the work to part them, or twice the metal's surface energy if that is less. The contact angle follows from it by the Young–Dupré equation.", "method": "r²SCAN+rVV10 with PAW at 450 eV, in the DFT code. The learned potential PET-MAD searched for the face's reconstruction and the film's placing, and DFT relaxed the lowest that it found, with the ceramic's lower half held and the film's outer layers rigid. There is no dipole correction. Each material's crystal and surface energy, and an insulator's band edges, were calculated once beforehand, and aren't among this design's timed runs.", "check_against_measurements": {"summary": "This method failed its check. On 45 pairs that would react, changes in the work of adhesion were 1.3 J/m² from those of liquid drops, mostly read at second hand, where 0.45 was allowed and predicting none gives 0.94. Under half of the large changes had the right sign. The drops' works were divided by 0.78, for temperature. A real drop lies on the products of its reaction, while this film lies on the unreacted crystal. The angle was not scored, and the height and any barrier are unchecked.", "properties": {}}, "warnings": ["This face's ending names its highest atoms, or an ionic crystal's highest cation, which needn't make up its whole outer plane.", "A barrier below about 1 eV may be no barrier at all, since r²SCAN's Fermi level stops near its own conduction edge, which lies up to 0.8 eV below HSE06's."], "caution": "Some of these results are doubtful; see the notes after them.", "work_of_adhesion_J_per_m2": 1.15, "work_to_part_J_per_m2": 1.15, "work_to_part_before_sides_relax_J_per_m2": 3.03, "work_to_part_by_PET_MAD_J_per_m2": 0.96, "given_back_as_sides_relax_J_per_m2": {"film": 0.78, "ceramic": 1.1}, "contact_angle_degrees": 135, "metal_surface_energy_J_per_m2": 3.91, "ceramic_surface_energy_mean_of_both_faces_J_per_m2": 1.5, "first_layer_above_highest_ceramic_atom_angstrom": 2.25, "first_layer_to_nearest_ceramic_atom": {"W–Sr": {"least_angstrom": 3.12, "mean_angstrom": 3.34, "film_atoms": 9, "film_atoms_near_the_least": 9, "near_means_within_angstrom": 0.35}, "W–O": {"least_angstrom": 1.91, "mean_angstrom": 2.97, "film_atoms": 9, "film_atoms_near_the_least": 3, "near_means_within_angstrom": 0.35}, "W–Sn": {"least_angstrom": 4.35, "mean_angstrom": 5.01, "film_atoms": 9, "film_atoms_near_the_least": 3, "near_means_within_angstrom": 0.35}}, "in_the_top_angstrom_of_a_cell_of_the_bare_face": "2 O and 2 Sr", "area_angstrom2": 65.2, "film_principal_strains": [0.0425, -0.0171], "angle_as_laid_between_film_shortest_in_plane_bond_and_face_shortest_repeat_degrees": 26.5, "k_mesh": [3, 3, 1], "electron_barrier_with_HSE06_edges_eV": -0.25, "ceramic_HSE06_gap_on_its_mesh_eV": 3.64, "barrier_range_over_the_middle_atoms_eV": 0.98, "barrier_definition": "The bulk's HSE06 conduction edge, lined up on the electrostatic potential at the slab's middle atoms, less the slab's r²SCAN+rVV10 Fermi level. The range is the span of those atoms' line-ups. That span is between single sites of a thin, relaxed slab, and isn't the mean's error. In 173 test designs the innermost atoms alone moved the mean by at most about 0.25 eV.", "bulk_HSE06_and_r2SCAN_edges_seconds_on_16_CPUs": 79, "crystals": ["SrSnO₃ is indexed in Pnma, with a = 5.713 Å, b = 8.066 Å, c = 5.703 Å, as DFT relaxed it. It started from the Crystallography Open Database's entry 9014162, which PET-MAD relaxed first."], "structure_relaxed_by_PET_MAD": {"cell_angstrom": [[5.703, 5.713, 0.0], [-5.703, 5.713, 0.0], [0.0, 0.0, 34.858]], "elements": ["Sr", "Sr", "Sr", "Sr", "O", "O", "O", "O", "O", "O", "O", "O", "Sn", "Sn", "Sn", "Sn", "O", "O", "O", "O", "Sr", "Sr", "Sr", "Sr", "O", "O", "O", "O", "O", "O", "O", "O", "Sn", "Sn", "Sn", "Sn", "O", "O", "O", "O", "Sr", "Sr", "Sr", "Sr", "O", "O", "O", "O", "O", "O", "O", "O", "Sn", "Sn", "Sn", "Sn", "O", "O", "O", "O", "Sr", "Sr", "Sr", "Sr", "O", "O", "O", "O", "O", "O", "O", "O", "Sn", "Sn", "Sn", "Sn", "O", "O", "O", "O", "W", "W", "W", "W", "W", "W", "W", "W", "W", "W", "W", "W", "W", "W", "W", "W", "W", "W", "W", "W", "W", "W", "W", "W", "W", "W", "W", "W", "W", "W", "W", "W", "W", "W", "W", "W"], "positions_angstrom": [[-2.942, 5.634, 19.695], [3.036, 5.702, 19.857], [-0.118, 8.587, 19.79], [0.083, 2.681, 19.775], [-2.27, 3.196, 20.356], [-2.678, 8.132, 20.304], [5.533, 5.853, 19.868], [-0.533, 5.958, 20.294], [1.544, 7.098, 18.441], [-4.15, 7.068, 17.968], [1.344, 9.872, 18.163], [1.392, 4.247, 18.409], [2.84, 8.582, 17.831], [-2.876, 8.586, 17.844], [0.005, 11.435, 17.873], [0.053, 5.746, 17.945], [-1.512, 4.419, 17.757], [4.146, 4.374, 17.858], [-1.344, 1.568, 17.666], [-1.277, 7.296, 17.744], [2.912, 5.811, 15.76], [-2.851, 5.848, 15.801], [-0.018, 2.982, 15.783], [-0.032, 8.69, 15.787], [2.461, 8.469, 15.858], [2.524, 2.931, 15.856], [-5.416, 5.582, 15.868], [0.408, 5.659, 15.937], [-1.253, 1.583, 14.142], [-1.271, 7.28, 14.174], [-1.586, 4.431, 14.19], [4.113, 4.436, 14.092], [-0.006, -0.017, 13.784], [-0.007, 5.702, 13.808], [-2.843, 2.841, 13.79], [2.86, 2.851, 13.782], [1.243, 9.794, 13.591], [1.221, 4.077, 13.598], [1.619, 6.929, 13.599], [-4.076, 6.932, 13.651], [-2.883, 5.56, 11.784], [2.82, 5.56, 11.784], [0.031, 8.416, 11.784], [0.031, 2.703, 11.784], [-2.467, 2.931, 11.784], [-2.467, 8.644, 11.784], [5.319, 5.788, 11.784], [-0.384, 5.788, 11.784], [1.616, 6.95, 10.038], [-4.088, 6.95, 10.038], [1.234, 9.806, 10.038], [1.234, 4.093, 10.038], [2.856, 8.566, 9.778], [-2.848, 8.566, 9.778], [5.698, 5.71, 9.778], [-0.005, 5.71, 9.778], [-1.613, 4.468, 9.465], [4.09, 4.468, 9.465], [-1.24, 1.611, 9.466], [-1.24, 7.324, 9.466], [2.893, 5.846, 7.699], [-2.81, 5.846, 7.699], [-0.042, 2.99, 7.7], [-0.042, 8.704, 7.7], [2.49, 8.514, 7.757], [2.49, 2.801, 7.757], [-5.343, 5.659, 7.757], [0.36, 5.659, 7.757], [-1.3, 1.556, 5.961], [-1.3, 7.27, 5.961], [-1.552, 4.413, 5.962], [4.151, 4.413, 5.962], [-5.652, 5.733, 5.772], [0.051, 5.733, 5.772], [2.801, 8.59, 5.772], [2.801, 2.876, 5.772], [1.2, 9.793, 5.502], [1.2, 4.08, 5.502], [1.652, 6.936, 5.5], [-4.052, 6.936, 5.5], [0.49, 8.461, 22.858], [-0.611, 5.956, 22.198], [3.492, 9.003, 22.257], [-1.389, 10.369, 22.865], [-2.708, 7.945, 22.229], [1.742, 11.039, 22.784], [2.324, 6.536, 22.873], [-4.623, 9.712, 22.797], [-0.156, 12.915, 22.795], [2.065, 8.803, 24.936], [0.774, 6.226, 24.942], [-0.488, 3.741, 24.873], [0.167, 10.696, 24.939], [-1.124, 8.087, 24.88], [-2.372, 5.617, 24.8], [-1.74, 12.646, 24.916], [-3.003, 10.004, 24.91], [-4.282, 7.511, 24.899], [0.473, 8.466, 27.123], [-0.794, 5.927, 27.123], [3.641, 9.101, 27.123], [-1.428, 10.371, 27.123], [-2.696, 7.832, 27.123], [1.74, 11.006, 27.123], [2.374, 6.562, 27.123], [-4.596, 9.736, 27.123], [-0.161, 12.91, 27.123], [2.057, 8.784, 29.358], [0.79, 6.245, 29.358], [-0.478, 3.706, 29.358], [0.156, 10.688, 29.358], [-1.111, 8.149, 29.358], [-2.379, 5.61, 29.358], [-1.745, 12.593, 29.358], [-3.012, 10.054, 29.358], [-4.28, 7.514, 29.358]]}, "structure_relaxed_by_DFT": {"cell_angstrom": [[5.703, 5.713, 0.0], [-5.703, 5.713, 0.0], [0.0, 0.0, 34.858]], "elements": ["Sr", "Sr", "Sr", "Sr", "O", "O", "O", "O", "O", "O", "O", "O", "Sn", "Sn", "Sn", "Sn", "O", "O", "O", "O", "Sr", "Sr", "Sr", "Sr", "O", "O", "O", "O", "O", "O", "O", "O", "Sn", "Sn", "Sn", "Sn", "O", "O", "O", "O", "Sr", "Sr", "Sr", "Sr", "O", "O", "O", "O", "O", "O", "O", "O", "Sn", "Sn", "Sn", "Sn", "O", "O", "O", "O", "Sr", "Sr", "Sr", "Sr", "O", "O", "O", "O", "O", "O", "O", "O", "Sn", "Sn", "Sn", "Sn", "O", "O", "O", "O", "W", "W", "W", "W", "W", "W", "W", "W", "W", "W", "W", "W", "W", "W", "W", "W", "W", "W", "W", "W", "W", "W", "W", "W", "W", "W", "W", "W", "W", "W", "W", "W", "W", "W", "W", "W"], "positions_angstrom": [[-2.988, 5.609, 19.703], [3.022, 5.688, 19.797], [-0.135, 8.558, 19.763], [0.11, 2.637, 19.763], [-2.205, 3.204, 20.357], [-2.704, 8.129, 20.313], [5.496, 5.812, 19.824], [-0.616, 5.962, 20.316], [1.551, 7.078, 18.391], [-4.14, 7.023, 17.932], [1.292, 9.842, 18.098], [1.357, 4.212, 18.355], [2.841, 8.582, 17.834], [-2.883, 8.576, 17.834], [-0.005, 11.427, 17.836], [0.02, 5.74, 17.945], [-1.559, 4.44, 17.69], [4.113, 4.409, 17.727], [-1.323, 1.578, 17.604], [-1.276, 7.32, 17.69], [2.897, 5.824, 15.778], [-2.847, 5.859, 15.814], [-0.035, 2.997, 15.8], [-0.034, 8.698, 15.805], [2.463, 8.466, 15.832], [2.497, 2.894, 15.823], [-5.392, 5.591, 15.817], [0.387, 5.66, 15.896], [-1.24, 1.604, 14.11], [-1.258, 7.306, 14.137], [-1.606, 4.452, 14.15], [4.089, 4.46, 14.07], [-0.005, -0.013, 13.786], [-0.005, 5.706, 13.818], [-2.85, 2.846, 13.797], [2.851, 2.854, 13.788], [1.234, 9.792, 13.547], [1.214, 4.077, 13.558], [1.621, 6.931, 13.559], [-4.076, 6.932, 13.586], [-2.883, 5.56, 11.784], [2.82, 5.56, 11.784], [0.031, 8.416, 11.784], [0.031, 2.703, 11.784], [-2.467, 2.931, 11.784], [-2.467, 8.644, 11.784], [5.319, 5.788, 11.784], [-0.384, 5.788, 11.784], [1.616, 6.95, 10.038], [-4.088, 6.95, 10.038], [1.234, 9.806, 10.038], [1.234, 4.093, 10.038], [2.856, 8.566, 9.778], [-2.848, 8.566, 9.778], [5.698, 5.71, 9.778], [-0.005, 5.71, 9.778], [-1.613, 4.468, 9.465], [4.09, 4.468, 9.465], [-1.24, 1.611, 9.466], [-1.24, 7.324, 9.466], [2.893, 5.846, 7.699], [-2.81, 5.846, 7.699], [-0.042, 2.99, 7.7], [-0.042, 8.704, 7.7], [2.49, 8.514, 7.757], [2.49, 2.801, 7.757], [-5.343, 5.659, 7.757], [0.36, 5.659, 7.757], [-1.3, 1.556, 5.961], [-1.3, 7.27, 5.961], [-1.552, 4.413, 5.962], [4.151, 4.413, 5.962], [-5.652, 5.733, 5.772], [0.051, 5.733, 5.772], [2.801, 8.59, 5.772], [2.801, 2.876, 5.772], [1.2, 9.793, 5.502], [1.2, 4.08, 5.502], [1.652, 6.936, 5.5], [-4.052, 6.936, 5.5], [0.502, 8.461, 22.814], [-0.651, 5.968, 22.236], [3.516, 9.034, 22.268], [-1.367, 10.385, 22.803], [-2.701, 7.936, 22.259], [1.709, 11.012, 22.763], [2.349, 6.556, 22.81], [-4.59, 9.732, 22.769], [-0.139, 12.928, 22.76], [2.083, 8.809, 24.884], [0.797, 6.247, 24.875], [-0.482, 3.746, 24.817], [0.163, 10.695, 24.887], [-1.124, 8.104, 24.831], [-2.351, 5.633, 24.764], [-1.729, 12.644, 24.863], [-2.995, 10.027, 24.855], [-4.268, 7.526, 24.852], [0.484, 8.477, 27.068], [-0.783, 5.938, 27.068], [3.653, 9.112, 27.068], [-1.417, 10.381, 27.068], [-2.684, 7.842, 27.068], [1.752, 11.016, 27.068], [2.385, 6.572, 27.068], [-4.585, 9.746, 27.068], [-0.149, 12.92, 27.068], [2.069, 8.794, 29.304], [0.801, 6.255, 29.304], [-0.466, 3.716, 29.304], [0.168, 10.698, 29.304], [-1.1, 8.159, 29.304], [-2.367, 5.62, 29.304], [-1.734, 12.603, 29.304], [-3.001, 10.064, 29.304], [-4.268, 7.524, 29.304]]}, "notes_on_the_results": {"known_limit": "The size of a negative barrier is unsure. Such a value says only that this method finds no barrier, with r²SCAN+rVV10's Fermi level above even HSE06's bulk conduction edge. On this face the value doesn't converge with the slab's thickness, as the ceramic's edge slopes right through the slab, perhaps because the film charges its tin-ended far face. ", "warnings": ["The ceramic's top, from which the height is taken, is at its highest O, and 0.49 Å above the bare face's. Of the atoms in its outer 1 Å, 3 of 4 O have risen by 0.44 to 0.49 Å. The rest have kept their heights within 0.1 Å.", "By PET-MAD's energies of known phases, these two would react, by 0.23 eV an atom. This is their contact before any new phase has grown."]}, "run_times": ["search of a film's placings with PET-MAD (116 atoms): 127 s on 16 vCPUs (AMD EPYC).", "r²SCAN+rVV10 relaxation of a slab, 5 runs (36 to 116 atoms): 39 to 1,166 s each on 16 vCPUs (Intel Xeon).", "r²SCAN+rVV10 levels of a slab (116 atoms): 178 s on 16 vCPUs (Intel Xeon)."]}